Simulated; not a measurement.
{"material": "amorphous Zn₀.₉Mg₀.₁O₁ on GaN", "family": "amorphous insulators on GaN and silicon carbide", "design": {"channel": "GaN", "host": "Zn", "guest": "Mg", "share": 0.1, "nitrogen": 0}, "what": "one periodic stack of amorphous Zn₀.₉Mg₀.₁O₁ and GaN(0001), with two interfaces", "formula": "Ga120Mg7Zn66H18N120O82", "method": "Quenched from the melt with the learned potential PET-MAD, and partly relaxed in r²SCAN with the channel's inner planes held. The barriers use this stack's line-up, HSE06 edges for the channel, and dielectric-dependent PBE0 edges for the vibrating glass. The channel is two mirrored halves, whose backs are capped with hydrogen and face each other across a gap.", "check_against_measurements": {"summary": "Barriers for holes were compared with 18 photoemission values from three groups, mostly of simple oxides on GaN. A change of insulator within one group's values was 0.63 eV off, against 1.03 eV for predicting no change, but among the metal oxides alone it was hardly better than predicting no change. Barriers for electrons failed the same check (1.6 eV off, no better than no change), and oxynitrides, the interface's own dipole and the other properties are unchecked.", "properties": {"barrier for holes": {"bar": "missed, with an error in a change of 0.63 eV, where 0.5 was allowed and predicting no change gives 1.03", "least_change_taken_as_resolved": "0.65 eV"}}, "failed": {"barrier for electrons": "an error in a change of 1.63 eV, against a bar of 0.50 and 1.60 for predicting no change"}}, "known_limit": "Against 12 measured cases on GaN and SiC, ten of this method's conduction edges were within about 0.8 eV, as often high as low. MgO's was about 3 eV too low, and that of an oxide of Al and Ti 1.5 eV too high. So a change in the barrier for electrons between insulators was no better than predicting none.", "caveats": ["By our own rule, a cell is partly crystallised if its cations' strongest Bragg peak is over half a perfect crystal's. Glassy ones have 0.15 to 0.4 of it, and some lie between.", "The hybrid's gaps of these glasses can miss those of real films by about 2 eV either way. Silica's is 9.9 eV against a measured 8.9 (Afanas'ev and Stesmans, 2000), and MgO's barriers on GaN are 2.3 eV for holes and 0.1 for electrons, against a measured 1.2 and 2.8 (Supardan and colleagues, 2019)."], "against_photoemission": "This very pair wasn't compared. In the check's ZnO on GaN, the barrier for holes is 0.71 eV below one group's measured value. This design may miss by another amount.", "quench_ps": 13.8, "partly_crystallised": false, "strongest_bragg_peak_of_the_cations": 0.377, "barriers_ev": {"electrons": -0.245, "holes": 0.154}, "r2scan_gap_at_one_k_point_ev": 1.407, "largest_force_left_ev_angstrom": 0.951, "structure_from_learned_potential": {"lattice_angstrom": [[9.567, 5.524, 0.0], [-9.567, 5.524, 0.0], [0.0, 0.0, 48.936]], "sites_fractional": [["Ga", 0.9987, 0.4946, 0.574], ["Ga", 0.1636, 0.8311, 0.5743], ["Ga", 0.9982, 0.9975, 0.5707], ["Ga", 0.1673, 0.3317, 0.5722], ["Ga", 0.3328, 0.6651, 0.5734], ["Ga", 0.3304, 0.1649, 0.5731], ["Ga", 0.5039, 0.5025, 0.5733], ["Ga", 0.6664, 0.8365, 0.5728], ["Ga", 0.4967, 0.9989, 0.5729], ["Ga", 0.6656, 0.3307, 0.5732], ["Ga", 0.8351, 0.6648, 0.5734], ["Ga", 0.8313, 0.1641, 0.5721], ["N", 0.1646, 0.6639, 0.5612], ["N", 0.3292, 0.9974, 0.5603], ["N", 0.1663, 0.1659, 0.5592], ["N", 0.3357, 0.5003, 0.5604], ["N", 0.4972, 0.8321, 0.5601], ["N", 0.4997, 0.3333, 0.5607], ["N", 0.6692, 0.6688, 0.5606], ["N", 0.8318, 0.9992, 0.559], ["N", 0.664, 0.1649, 0.5598], ["N", 0.8333, 0.4968, 0.5606], ["N", 0.9994, 0.8296, 0.5596], ["N", 0.9999, 0.3315, 0.5599], ["Ga", 0.1663, 0.6664, 0.5208], ["Ga", 0.3325, 0.9994, 0.5205], ["Ga", 0.167, 0.1668, 0.5198], ["Ga", 0.334, 0.5003, 0.5204], ["Ga", 0.4996, 0.8332, 0.5203], ["Ga", 0.5, 0.3333, 0.5205], ["Ga", 0.6673, 0.6671, 0.5205], ["Ga", 0.8329, 0.9999, 0.5196], ["Ga", 0.6662, 0.1665, 0.5201], ["Ga", 0.8335, 0.4996, 0.5205], ["Ga", 0.0002, 0.8323, 0.5201], ["Ga", 0.0, 0.3334, 0.5202], ["N", 0.0, 0.5, 0.5072], ["N", 0.1667, 0.8333, 0.5072], ["N", 0.0, 0.0, 0.5072], ["N", 0.1667, 0.3333, 0.5072], ["N", 0.3333, 0.6667, 0.5072], ["N", 0.3333, 0.1667, 0.5072], ["N", 0.5, 0.5, 0.5072], ["N", 0.6667, 0.8333, 0.5072], ["N", 0.5, 0.0, 0.5072], ["N", 0.6667, 0.3333, 0.5072], ["N", 0.8333, 0.6667, 0.5072], ["N", 0.8333, 0.1667, 0.5072], ["Ga", 0.0, 0.5, 0.4672], ["Ga", 0.1667, 0.8333, 0.4672], ["Ga", 0.0, 0.0, 0.4672], ["Ga", 0.1667, 0.3333, 0.4672], ["Ga", 0.3333, 0.6667, 0.4672], ["Ga", 0.3333, 0.1667, 0.4672], ["Ga", 0.5, 0.5, 0.4672], ["Ga", 0.6667, 0.8333, 0.4672], ["Ga", 0.5, 0.0, 0.4672], ["Ga", 0.6667, 0.3333, 0.4672], ["Ga", 0.8333, 0.6667, 0.4672], ["Ga", 0.8333, 0.1667, 0.4672], ["N", 0.1667, 0.6667, 0.4541], ["N", 0.3333, 1.0, 0.4541], ["N", 0.1667, 0.1667, 0.4541], ["N", 0.3333, 0.5, 0.4541], ["N", 0.5, 0.8333, 0.4541], ["N", 0.5, 0.3333, 0.4541], ["N", 0.6667, 0.6667, 0.4541], ["N", 0.8333, 1.0, 0.4541], ["N", 0.6667, 0.1667, 0.4541], ["N", 0.8333, 0.5, 0.4541], ["N", 0.0, 0.8333, 0.4541], ["N", 1.0, 0.3333, 0.4541], ["Ga", 0.1667, 0.6667, 0.4141], ["Ga", 0.3333, 1.0, 0.4141], ["Ga", 0.1667, 0.1667, 0.4141], ["Ga", 0.3333, 0.5, 0.4141], ["Ga", 0.5, 0.8333, 0.4141], ["Ga", 0.5, 0.3333, 0.4141], ["Ga", 0.6667, 0.6667, 0.4141], ["Ga", 0.8333, 1.0, 0.4141], ["Ga", 0.6667, 0.1667, 0.4141], ["Ga", 0.8333, 0.5, 0.4141], ["Ga", 0.0, 0.8333, 0.4141], ["Ga", 1.0, 0.3333, 0.4141], ["N", 0.0, 0.5, 0.4011], ["N", 0.1667, 0.8333, 0.4011], ["N", 0.0, 0.0, 0.4011], ["N", 0.1667, 0.3333, 0.4011], ["N", 0.3333, 0.6667, 0.4011], ["N", 0.3333, 0.1667, 0.4011], ["N", 0.5, 0.5, 0.4011], ["N", 0.6667, 0.8333, 0.4011], ["N", 0.5, 0.0, 0.4011], ["N", 0.6667, 0.3333, 0.4011], ["N", 0.8333, 0.6667, 0.4011], ["N", 0.8333, 0.1667, 0.4011], ["Ga", 0.0, 0.5, 0.3611], ["Ga", 0.1667, 0.8333, 0.3611], ["Ga", 0.0, 0.0, 0.3611], ["Ga", 0.1667, 0.3333, 0.3611], ["Ga", 0.3333, 0.6667, 0.3611], ["Ga", 0.3333, 0.1667, 0.3611], ["Ga", 0.5, 0.5, 0.3611], ["Ga", 0.6667, 0.8333, 0.3611], ["Ga", 0.5, 0.0, 0.3611], ["Ga", 0.6667, 0.3333, 0.3611], ["Ga", 0.8333, 0.6667, 0.3611], ["Ga", 0.8333, 0.1667, 0.3611], ["N", 0.1667, 0.6667, 0.348], ["N", 0.3333, 1.0, 0.348], ["N", 0.1667, 0.1667, 0.348], ["N", 0.3333, 0.5, 0.348], ["N", 0.5, 0.8333, 0.348], ["N", 0.5, 0.3333, 0.348], ["N", 0.6667, 0.6667, 0.348], ["N", 0.8333, 1.0, 0.348], ["N", 0.6667, 0.1667, 0.348], ["N", 0.8333, 0.5, 0.348], ["N", 0.0, 0.8333, 0.348], ["N", 1.0, 0.3333, 0.348], ["H", 0.3333, 1.0, 0.3271], ["H", 0.1667, 0.1667, 0.3271], ["H", 0.3333, 0.5, 0.3271], ["H", 0.5, 0.8333, 0.3271], ["H", 0.6667, 0.6667, 0.3271], ["H", 0.6667, 0.1667, 0.3271], ["H", 0.8333, 0.5, 0.3271], ["H", 0.0, 0.8333, 0.3271], ["H", 1.0, 0.3333, 0.3271], ["Ga", 0.0024, 0.5042, 0.0003], ["Ga", 0.1709, 0.837, 0.9991], ["Ga", 0.0049, 0.0037, 0.0004], ["Ga", 0.1676, 0.3353, 1.0], ["Ga", 0.3337, 0.6656, 0.001], ["Ga", 0.3379, 0.1715, 0.0009], ["Ga", 0.4992, 0.4989, 0.0006], ["Ga", 0.6713, 0.8339, 0.0009], ["Ga", 0.5028, 0.9999, 0.0018], ["Ga", 0.6662, 0.3372, 0.0012], ["Ga", 0.8346, 0.6698, 0.9991], ["Ga", 0.8349, 0.1721, 0.9993], ["N", 0.1675, 0.6704, 0.0131], ["N", 0.3351, 0.0014, 0.013], ["N", 0.1693, 0.1688, 0.0134], ["N", 0.3327, 0.4995, 0.0137], ["N", 0.5038, 0.8333, 0.0136], ["N", 0.5012, 0.3344, 0.0146], ["N", 0.6695, 0.6677, 0.0133], ["N", 0.837, 0.0053, 0.0123], ["N", 0.6691, 0.1697, 0.0132], ["N", 0.8357, 0.5044, 0.0128], ["N", 0.0027, 0.835, 0.0123], ["N", 0.9999, 0.3364, 0.0129], ["Ga", 0.1667, 0.6674, 0.053], ["Ga", 0.3331, 0.0, 0.0531], ["Ga", 0.1672, 0.1672, 0.0531], ["Ga", 0.3332, 0.4996, 0.0532], ["Ga", 0.5006, 0.833, 0.0533], ["Ga", 0.5001, 0.3334, 0.0537], ["Ga", 0.6672, 0.6665, 0.0531], ["Ga", 0.8339, 0.001, 0.0528], ["Ga", 0.6675, 0.1673, 0.0531], ["Ga", 0.8339, 0.501, 0.0529], ["Ga", 0.0004, 0.8332, 0.0527], ["Ga", 0.0001, 0.3337, 0.0529], ["N", 0.0, 0.5, 0.0662], ["N", 0.1667, 0.8333, 0.0662], ["N", 0.0, 0.0, 0.0662], ["N", 0.1667, 0.3333, 0.0662], ["N", 0.3333, 0.6667, 0.0662], ["N", 0.3333, 0.1667, 0.0662], ["N", 0.5, 0.5, 0.0662], ["N", 0.6667, 0.8333, 0.0662], ["N", 0.5, 0.0, 0.0662], ["N", 0.6667, 0.3333, 0.0662], ["N", 0.8333, 0.6667, 0.0662], ["N", 0.8333, 0.1667, 0.0662], ["Ga", 0.0, 0.5, 0.1061], ["Ga", 0.1667, 0.8333, 0.1061], ["Ga", 0.0, 0.0, 0.1061], ["Ga", 0.1667, 0.3333, 0.1061], ["Ga", 0.3333, 0.6667, 0.1061], ["Ga", 0.3333, 0.1667, 0.1061], ["Ga", 0.5, 0.5, 0.1061], ["Ga", 0.6667, 0.8333, 0.1061], ["Ga", 0.5, 0.0, 0.1061], ["Ga", 0.6667, 0.3333, 0.1061], ["Ga", 0.8333, 0.6667, 0.1061], ["Ga", 0.8333, 0.1667, 0.1061], ["N", 0.1667, 0.6667, 0.1192], ["N", 0.3333, 1.0, 0.1192], ["N", 0.1667, 0.1667, 0.1192], ["N", 0.3333, 0.5, 0.1192], ["N", 0.5, 0.8333, 0.1192], ["N", 0.5, 0.3333, 0.1192], ["N", 0.6667, 0.6667, 0.1192], ["N", 0.8333, 1.0, 0.1192], ["N", 0.6667, 0.1667, 0.1192], ["N", 0.8333, 0.5, 0.1192], ["N", 0.0, 0.8333, 0.1192], ["N", 1.0, 0.3333, 0.1192], ["Ga", 0.1667, 0.6667, 0.1592], ["Ga", 0.3333, 1.0, 0.1592], ["Ga", 0.1667, 0.1667, 0.1592], ["Ga", 0.3333, 0.5, 0.1592], ["Ga", 0.5, 0.8333, 0.1592], ["Ga", 0.5, 0.3333, 0.1592], ["Ga", 0.6667, 0.6667, 0.1592], ["Ga", 0.8333, 1.0, 0.1592], ["Ga", 0.6667, 0.1667, 0.1592], ["Ga", 0.8333, 0.5, 0.1592], ["Ga", 0.0, 0.8333, 0.1592], ["Ga", 1.0, 0.3333, 0.1592], ["N", 0.0, 0.5, 0.1723], ["N", 0.1667, 0.8333, 0.1723], ["N", 0.0, 0.0, 0.1723], ["N", 0.1667, 0.3333, 0.1723], ["N", 0.3333, 0.6667, 0.1723], ["N", 0.3333, 0.1667, 0.1723], ["N", 0.5, 0.5, 0.1723], ["N", 0.6667, 0.8333, 0.1723], ["N", 0.5, 0.0, 0.1723], ["N", 0.6667, 0.3333, 0.1723], ["N", 0.8333, 0.6667, 0.1723], ["N", 0.8333, 0.1667, 0.1723], ["Ga", 0.0, 0.5, 0.2123], ["Ga", 0.1667, 0.8333, 0.2123], ["Ga", 0.0, 0.0, 0.2123], ["Ga", 0.1667, 0.3333, 0.2123], ["Ga", 0.3333, 0.6667, 0.2123], ["Ga", 0.3333, 0.1667, 0.2123], ["Ga", 0.5, 0.5, 0.2123], ["Ga", 0.6667, 0.8333, 0.2123], ["Ga", 0.5, 0.0, 0.2123], ["Ga", 0.6667, 0.3333, 0.2123], ["Ga", 0.8333, 0.6667, 0.2123], ["Ga", 0.8333, 0.1667, 0.2123], ["N", 0.1667, 0.6667, 0.2254], ["N", 0.3333, 1.0, 0.2254], ["N", 0.1667, 0.1667, 0.2254], ["N", 0.3333, 0.5, 0.2254], ["N", 0.5, 0.8333, 0.2254], ["N", 0.5, 0.3333, 0.2254], ["N", 0.6667, 0.6667, 0.2254], ["N", 0.8333, 1.0, 0.2254], ["N", 0.6667, 0.1667, 0.2254], ["N", 0.8333, 0.5, 0.2254], ["N", 0.0, 0.8333, 0.2254], ["N", 1.0, 0.3333, 0.2254], ["H", 0.3333, 1.0, 0.2462], ["H", 0.1667, 0.1667, 0.2462], ["H", 0.3333, 0.5, 0.2462], ["H", 0.5, 0.8333, 0.2462], ["H", 0.6667, 0.6667, 0.2462], ["H", 0.6667, 0.1667, 0.2462], ["H", 0.8333, 0.5, 0.2462], ["H", 0.0, 0.8333, 0.2462], ["H", 1.0, 0.3333, 0.2462], ["Zn", 0.3561, 0.0208, 0.9467], ["Mg", 0.4038, 0.8222, 0.8866], ["O", 0.3851, 0.9209, 0.6616], ["O", 0.0288, 0.5713, 0.7224], ["O", 0.8413, 0.6763, 0.96], ["O", 0.7263, 0.7146, 0.8735], ["O", 0.4663, 0.4772, 0.8493], ["Zn", 0.0084, 0.8421, 0.9436], ["Zn", 0.9991, 0.8455, 0.6313], ["O", 0.0483, 0.3803, 0.9052], ["Zn", 0.4881, 0.8374, 0.6292], ["Zn", 0.194, 0.5356, 0.8824], ["O", 0.5164, 0.511, 0.6121], ["O", 0.522, 0.2187, 0.8503], ["Mg", 0.3158, 0.9949, 0.6328], ["O", 0.9764, 0.7781, 0.7001], ["Zn", 0.7, 0.7797, 0.8383], ["Mg", 0.3511, 0.7523, 0.6816], ["O", 0.2037, 0.0767, 0.8463], ["O", 0.7006, 0.1226, 0.8141], ["O", 0.77, 0.5462, 0.7551], ["O", 0.9919, 0.1574, 0.6506], ["Zn", 0.8852, 0.8927, 0.8847], ["O", 0.0115, 0.2001, 0.805], ["Zn", 0.3335, 0.4948, 0.6278], ["O", 0.3795, 0.9639, 0.8063], ["Zn", 0.9085, 0.6481, 0.7294], ["Zn", 0.1242, 0.4639, 0.706], ["O", 0.941, 0.6037, 0.8667], ["Zn", 0.288, 0.2237, 0.6717], ["O", 0.6962, 0.9549, 0.7721], ["O", 0.0254, 0.8645, 0.9037], ["O", 0.8285, 0.8216, 0.6507], ["Zn", 0.1604, 0.6588, 0.6284], ["Zn", 0.6938, 0.9754, 0.9004], ["O", 0.6625, 0.3255, 0.6118], ["Zn", 0.2297, 0.8017, 0.7917], ["O", 0.555, 0.6789, 0.7494], ["O", 0.5811, 0.1927, 0.7658], ["Zn", 0.6305, 0.4075, 0.683], ["Zn", 0.9068, 0.4133, 0.8856], ["Zn", 0.4583, 0.1636, 0.7939], ["O", 0.9622, 0.2921, 0.7006], ["O", 0.1577, 0.628, 0.6663], ["O", 0.1713, 0.3321, 0.61], ["Zn", 0.5004, 0.821, 0.9502], ["Zn", 0.6424, 0.9356, 0.6797], ["O", 0.8577, 0.9723, 0.8486], ["Zn", 0.8342, 0.5036, 0.9465], ["O", 0.212, 0.1835, 0.9089], ["O", 0.5183, 0.7522, 0.6623], ["O", 0.4887, 0.9993, 0.6107], ["Zn", 0.2035, 0.0382, 0.8874], ["O", 0.1801, 0.8487, 0.9597], ["O", 0.6865, 0.1169, 0.6646], ["Zn", 0.9637, 0.1251, 0.6903], ["Zn", 0.0629, 0.5541, 0.7602], ["O", 0.0355, 0.6717, 0.7948], ["O", 0.8289, 0.1759, 0.9597], ["O", 0.1695, 0.0131, 0.6557], ["Zn", 0.6207, 0.7509, 0.7853], ["Zn", 0.6564, 0.1763, 0.9467], ["O", 0.6251, 0.2585, 0.7063], ["O", 0.7922, 0.942, 0.7036], ["O", 0.3069, 0.4993, 0.7956], ["Zn", 0.8012, 0.779, 0.6889], ["O", 0.2703, 0.7272, 0.7593], ["O", 0.4738, 0.2491, 0.6627], ["O", 0.1567, 0.8233, 0.6128], ["O", 0.1422, 0.3129, 0.9631], ["Zn", 0.3539, 0.8805, 0.7335], ["Zn", 0.6016, 0.5388, 0.7367], ["O", 0.5365, 0.8196, 0.9134], ["Zn", 0.552, 0.9447, 0.8024], ["O", 0.2984, 0.9298, 0.877], ["O", 0.5063, 0.4897, 0.9643], ["Zn", 0.8309, 0.4899, 0.6284], ["Mg", 0.035, 0.338, 0.8358], ["Zn", 0.9989, 0.617, 0.6826], ["O", 0.5879, 0.5234, 0.9132], ["Zn", 0.841, 0.6289, 0.7927], ["O", 0.6621, 0.8448, 0.6106], ["Zn", 0.4817, 0.1984, 0.7343], ["O", 0.5057, 0.162, 0.9218], ["O", 0.5078, 0.9966, 0.9638], ["Mg", 0.5101, 0.346, 0.9401], ["Zn", 0.3672, 0.5892, 0.8319], ["Zn", 0.0147, 0.3521, 0.9443], ["O", 0.4296, 0.3501, 0.7427], ["O", 0.3253, 0.1646, 0.6109], ["O", 0.6689, 0.343, 0.9635], ["Zn", 0.1438, 0.1486, 0.6279], ["Zn", 0.8354, 0.1418, 0.7855], ["Zn", 0.798, 0.2839, 0.6889], ["Zn", 0.6546, 0.8939, 0.7346], ["O", 0.0088, 0.003, 0.9618], ["O", 0.8371, 0.6547, 0.6114], ["Zn", 0.1164, 0.3616, 0.7816], ["Zn", 0.7594, 0.5712, 0.8896], ["O", 0.9371, 0.3689, 0.7759], ["O", 0.3291, 0.6586, 0.612], ["Zn", 0.7054, 0.2804, 0.8338], ["Zn", 0.3514, 0.0286, 0.842], ["Zn", 0.3794, 0.3959, 0.7783], ["Zn", 0.3531, 0.6086, 0.746], ["O", 0.1455, 0.5385, 0.8411], ["Zn", 0.643, 0.6499, 0.9449], ["O", 0.3453, 0.4139, 0.6611], ["Zn", 0.9963, 0.3073, 0.6282], ["O", 0.1508, 0.1466, 0.7021], ["O", 0.5379, 0.7787, 0.8193], ["O", 0.8241, 0.1596, 0.6096], ["O", 0.6367, 0.5792, 0.697], ["O", 0.7914, 0.4402, 0.9101], ["O", 0.1354, 0.2715, 0.8572], ["O", 0.9957, 0.4801, 0.6128], ["O", 0.4146, 0.2971, 0.806], ["O", 0.3218, 0.0204, 0.7191], ["O", 0.8603, 0.2878, 0.8552], ["O", 0.7468, 0.4364, 0.8103], ["Mg", 0.7553, 0.3635, 0.7725], ["Zn", 0.153, 0.964, 0.6958], ["Zn", 0.7585, 0.0783, 0.849], ["Zn", 0.1, 0.7528, 0.8861], ["O", 0.3446, 0.1779, 0.963], ["O", 0.8215, 0.4661, 0.6677], ["Zn", 0.513, 0.5887, 0.8844], ["Zn", 0.4974, 0.0895, 0.6823], ["O", 0.6837, 0.8338, 0.9623], ["Zn", 0.1807, 0.6713, 0.9446], ["O", 0.8837, 0.0442, 0.908], ["Zn", 0.5332, 0.1449, 0.8847], ["Zn", 0.6607, 0.1551, 0.6273], ["Zn", 0.4617, 0.5744, 0.6837], ["Zn", 0.8405, 0.9959, 0.6297], ["Zn", 0.0454, 0.0942, 0.8339], ["O", 0.5945, 0.0126, 0.8731], ["Zn", 0.8465, 0.0106, 0.9477], ["Zn", 0.6804, 0.6879, 0.627], ["O", 0.3855, 0.6474, 0.8709], ["Zn", 0.1823, 0.18, 0.947], ["O", 0.2082, 0.6913, 0.9064], ["Zn", 0.4918, 0.3303, 0.6267], ["O", 0.5064, 0.8941, 0.7125], ["O", 0.7038, 0.6637, 0.8076], ["O", 0.9942, 0.9904, 0.6077], ["Mg", 0.588, 0.4597, 0.8231], ["Zn", 0.2425, 0.2873, 0.7274], ["O", 0.1933, 0.4062, 0.7454], ["Zn", 0.0096, 0.5907, 0.8318], ["O", 0.0063, 0.5118, 0.9616], ["Zn", 0.07, 0.2203, 0.8943], ["Zn", 0.3205, 0.288, 0.8461], ["O", 0.3315, 0.6743, 0.9641], ["O", 0.3226, 0.5932, 0.7059]]}, "structure_after_r2scan": {"lattice_angstrom": [[9.567, 5.524, 0.0], [-9.567, 5.524, 0.0], [0.0, 0.0, 48.936]], "sites_fractional": [["Ga", 0.9994, 0.4953, 0.5741], ["Ga", 0.164, 0.8325, 0.5744], ["Ga", 0.999, 0.9988, 0.5712], ["Ga", 0.1678, 0.3311, 0.5729], ["Ga", 0.3329, 0.6665, 0.573], ["Ga", 0.331, 0.1655, 0.5736], ["Ga", 0.5034, 0.5035, 0.5736], ["Ga", 0.6672, 0.8361, 0.5721], ["Ga", 0.4967, 0.9995, 0.5735], ["Ga", 0.6665, 0.3323, 0.5733], ["Ga", 0.8364, 0.6665, 0.5731], ["Ga", 0.8302, 0.1633, 0.5723], ["N", 0.1644, 0.6647, 0.5611], ["N", 0.3303, 0.9985, 0.5605], ["N", 0.1675, 0.1666, 0.5595], ["N", 0.3352, 0.5006, 0.5606], ["N", 0.4979, 0.8335, 0.5601], ["N", 0.5001, 0.3344, 0.5609], ["N", 0.6691, 0.668, 0.5603], ["N", 0.8326, 1.0, 0.5589], ["N", 0.6637, 0.1655, 0.5601], ["N", 0.8345, 0.4977, 0.5606], ["N", 0.0004, 0.8316, 0.5596], ["N", 0.0001, 0.3313, 0.5604], ["Ga", 0.1661, 0.6666, 0.5208], ["Ga", 0.3327, 0.9997, 0.5206], ["Ga", 0.1672, 0.167, 0.52], ["Ga", 0.3338, 0.5001, 0.5205], ["Ga", 0.4996, 0.8337, 0.5203], ["Ga", 0.4999, 0.3334, 0.5207], ["Ga", 0.6672, 0.6668, 0.5204], ["Ga", 0.8333, 0.0002, 0.5197], ["Ga", 0.6659, 0.1664, 0.5203], ["Ga", 0.8337, 0.4997, 0.5205], ["Ga", 0.0004, 0.8329, 0.5201], ["Ga", 0.0002, 0.3333, 0.5204], ["N", 0.0, 0.5, 0.5072], ["N", 0.1667, 0.8333, 0.5072], ["N", 0.0, 0.0, 0.5072], ["N", 0.1667, 0.3333, 0.5072], ["N", 0.3333, 0.6667, 0.5072], ["N", 0.3333, 0.1667, 0.5072], ["N", 0.5, 0.5, 0.5072], ["N", 0.6667, 0.8333, 0.5072], ["N", 0.5, 0.0, 0.5072], ["N", 0.6667, 0.3333, 0.5072], ["N", 0.8333, 0.6667, 0.5072], ["N", 0.8333, 0.1667, 0.5072], ["Ga", 0.0, 0.5, 0.4672], ["Ga", 0.1667, 0.8333, 0.4672], ["Ga", 0.0, 0.0, 0.4672], ["Ga", 0.1667, 0.3333, 0.4672], ["Ga", 0.3333, 0.6667, 0.4672], ["Ga", 0.3333, 0.1667, 0.4672], ["Ga", 0.5, 0.5, 0.4672], ["Ga", 0.6667, 0.8333, 0.4672], ["Ga", 0.5, 0.0, 0.4672], ["Ga", 0.6667, 0.3333, 0.4672], ["Ga", 0.8333, 0.6667, 0.4672], ["Ga", 0.8333, 0.1667, 0.4672], ["N", 0.1667, 0.6667, 0.4541], ["N", 0.3333, 1.0, 0.4541], ["N", 0.1667, 0.1667, 0.4541], ["N", 0.3333, 0.5, 0.4541], ["N", 0.5, 0.8333, 0.4541], ["N", 0.5, 0.3333, 0.4541], ["N", 0.6667, 0.6667, 0.4541], ["N", 0.8333, 1.0, 0.4541], ["N", 0.6667, 0.1667, 0.4541], ["N", 0.8333, 0.5, 0.4541], ["N", 0.0, 0.8333, 0.4541], ["N", 1.0, 0.3333, 0.4541], ["Ga", 0.1667, 0.6667, 0.4141], ["Ga", 0.3333, 1.0, 0.4141], ["Ga", 0.1667, 0.1667, 0.4141], ["Ga", 0.3333, 0.5, 0.4141], ["Ga", 0.5, 0.8333, 0.4141], ["Ga", 0.5, 0.3333, 0.4141], ["Ga", 0.6667, 0.6667, 0.4141], ["Ga", 0.8333, 1.0, 0.4141], ["Ga", 0.6667, 0.1667, 0.4141], ["Ga", 0.8333, 0.5, 0.4141], ["Ga", 0.0, 0.8333, 0.4141], ["Ga", 1.0, 0.3333, 0.4141], ["N", 0.0, 0.5, 0.4011], ["N", 0.1667, 0.8333, 0.4011], ["N", 0.0, 0.0, 0.4011], ["N", 0.1667, 0.3333, 0.4011], ["N", 0.3333, 0.6667, 0.4011], ["N", 0.3333, 0.1667, 0.4011], ["N", 0.5, 0.5, 0.4011], ["N", 0.6667, 0.8333, 0.4011], ["N", 0.5, 0.0, 0.4011], ["N", 0.6667, 0.3333, 0.4011], ["N", 0.8333, 0.6667, 0.4011], ["N", 0.8333, 0.1667, 0.4011], ["Ga", 0.0, 0.5, 0.3611], ["Ga", 0.1667, 0.8333, 0.3611], ["Ga", 0.0, 0.0, 0.3611], ["Ga", 0.1667, 0.3333, 0.3611], ["Ga", 0.3333, 0.6667, 0.3611], ["Ga", 0.3333, 0.1667, 0.3611], ["Ga", 0.5, 0.5, 0.3611], ["Ga", 0.6667, 0.8333, 0.3611], ["Ga", 0.5, 0.0, 0.3611], ["Ga", 0.6667, 0.3333, 0.3611], ["Ga", 0.8333, 0.6667, 0.3611], ["Ga", 0.8333, 0.1667, 0.3611], ["N", 0.1667, 0.6667, 0.348], ["N", 0.3333, 1.0, 0.348], ["N", 0.1667, 0.1667, 0.348], ["N", 0.3333, 0.5, 0.348], ["N", 0.5, 0.8333, 0.348], ["N", 0.5, 0.3333, 0.348], ["N", 0.6667, 0.6667, 0.348], ["N", 0.8333, 1.0, 0.348], ["N", 0.6667, 0.1667, 0.348], ["N", 0.8333, 0.5, 0.348], ["N", 0.0, 0.8333, 0.348], ["N", 1.0, 0.3333, 0.348], ["H", 0.3333, 1.0, 0.3271], ["H", 0.1667, 0.1667, 0.3271], ["H", 0.3333, 0.5, 0.3271], ["H", 0.5, 0.8333, 0.3271], ["H", 0.6667, 0.6667, 0.3271], ["H", 0.6667, 0.1667, 0.3271], ["H", 0.8333, 0.5, 0.3271], ["H", 0.0, 0.8333, 0.3271], ["H", 1.0, 0.3333, 0.3271], ["Ga", 0.0016, 0.5055, 0.0004], ["Ga", 0.1702, 0.8384, 0.9991], ["Ga", 0.004, 0.0048, 0.0005], ["Ga", 0.1666, 0.3364, 1.0], ["Ga", 0.333, 0.6666, 0.0008], ["Ga", 0.3372, 0.1728, 0.0009], ["Ga", 0.4987, 0.4995, 0.0006], ["Ga", 0.6704, 0.835, 0.0007], ["Ga", 0.5021, 0.0006, 0.0014], ["Ga", 0.6648, 0.3374, 0.0015], ["Ga", 0.8341, 0.6709, 0.9992], ["Ga", 0.8335, 0.1734, 0.9993], ["N", 0.1672, 0.6717, 0.0132], ["N", 0.335, 0.0026, 0.013], ["N", 0.1686, 0.1701, 0.0135], ["N", 0.3323, 0.5007, 0.0136], ["N", 0.5031, 0.8341, 0.0135], ["N", 0.5003, 0.3353, 0.0148], ["N", 0.6691, 0.6691, 0.0133], ["N", 0.8362, 0.0064, 0.0124], ["N", 0.6678, 0.1698, 0.0134], ["N", 0.8348, 0.5053, 0.013], ["N", 0.0023, 0.8363, 0.0124], ["N", 0.9991, 0.3376, 0.013], ["Ga", 0.1667, 0.6676, 0.0529], ["Ga", 0.3332, 0.0002, 0.0529], ["Ga", 0.1672, 0.1674, 0.053], ["Ga", 0.3332, 0.4998, 0.0531], ["Ga", 0.5005, 0.8331, 0.0532], ["Ga", 0.4998, 0.3335, 0.0537], ["Ga", 0.6671, 0.6667, 0.0529], ["Ga", 0.8338, 0.0012, 0.0527], ["Ga", 0.6672, 0.1672, 0.0531], ["Ga", 0.8338, 0.5012, 0.0529], ["Ga", 0.0003, 0.8333, 0.0526], ["Ga", 0.9999, 0.3338, 0.0528], ["N", 0.0, 0.5, 0.0662], ["N", 0.1667, 0.8333, 0.0662], ["N", 0.0, 0.0, 0.0662], ["N", 0.1667, 0.3333, 0.0662], ["N", 0.3333, 0.6667, 0.0662], ["N", 0.3333, 0.1667, 0.0662], ["N", 0.5, 0.5, 0.0662], ["N", 0.6667, 0.8333, 0.0662], ["N", 0.5, 0.0, 0.0662], ["N", 0.6667, 0.3333, 0.0662], ["N", 0.8333, 0.6667, 0.0662], ["N", 0.8333, 0.1667, 0.0662], ["Ga", 0.0, 0.5, 0.1061], ["Ga", 0.1667, 0.8333, 0.1061], ["Ga", 0.0, 0.0, 0.1061], ["Ga", 0.1667, 0.3333, 0.1061], ["Ga", 0.3333, 0.6667, 0.1061], ["Ga", 0.3333, 0.1667, 0.1061], ["Ga", 0.5, 0.5, 0.1061], ["Ga", 0.6667, 0.8333, 0.1061], ["Ga", 0.5, 0.0, 0.1061], ["Ga", 0.6667, 0.3333, 0.1061], ["Ga", 0.8333, 0.6667, 0.1061], ["Ga", 0.8333, 0.1667, 0.1061], ["N", 0.1667, 0.6667, 0.1192], ["N", 0.3333, 1.0, 0.1192], ["N", 0.1667, 0.1667, 0.1192], ["N", 0.3333, 0.5, 0.1192], ["N", 0.5, 0.8333, 0.1192], ["N", 0.5, 0.3333, 0.1192], ["N", 0.6667, 0.6667, 0.1192], ["N", 0.8333, 1.0, 0.1192], ["N", 0.6667, 0.1667, 0.1192], ["N", 0.8333, 0.5, 0.1192], ["N", 0.0, 0.8333, 0.1192], ["N", 1.0, 0.3333, 0.1192], ["Ga", 0.1667, 0.6667, 0.1592], ["Ga", 0.3333, 1.0, 0.1592], ["Ga", 0.1667, 0.1667, 0.1592], ["Ga", 0.3333, 0.5, 0.1592], ["Ga", 0.5, 0.8333, 0.1592], ["Ga", 0.5, 0.3333, 0.1592], ["Ga", 0.6667, 0.6667, 0.1592], ["Ga", 0.8333, 1.0, 0.1592], ["Ga", 0.6667, 0.1667, 0.1592], ["Ga", 0.8333, 0.5, 0.1592], ["Ga", 0.0, 0.8333, 0.1592], ["Ga", 1.0, 0.3333, 0.1592], ["N", 0.0, 0.5, 0.1723], ["N", 0.1667, 0.8333, 0.1723], ["N", 0.0, 0.0, 0.1723], ["N", 0.1667, 0.3333, 0.1723], ["N", 0.3333, 0.6667, 0.1723], ["N", 0.3333, 0.1667, 0.1723], ["N", 0.5, 0.5, 0.1723], ["N", 0.6667, 0.8333, 0.1723], ["N", 0.5, 0.0, 0.1723], ["N", 0.6667, 0.3333, 0.1723], ["N", 0.8333, 0.6667, 0.1723], ["N", 0.8333, 0.1667, 0.1723], ["Ga", 0.0, 0.5, 0.2123], ["Ga", 0.1667, 0.8333, 0.2123], ["Ga", 0.0, 0.0, 0.2123], ["Ga", 0.1667, 0.3333, 0.2123], ["Ga", 0.3333, 0.6667, 0.2123], ["Ga", 0.3333, 0.1667, 0.2123], ["Ga", 0.5, 0.5, 0.2123], ["Ga", 0.6667, 0.8333, 0.2123], ["Ga", 0.5, 0.0, 0.2123], ["Ga", 0.6667, 0.3333, 0.2123], ["Ga", 0.8333, 0.6667, 0.2123], ["Ga", 0.8333, 0.1667, 0.2123], ["N", 0.1667, 0.6667, 0.2254], ["N", 0.3333, 1.0, 0.2254], ["N", 0.1667, 0.1667, 0.2254], ["N", 0.3333, 0.5, 0.2254], ["N", 0.5, 0.8333, 0.2254], ["N", 0.5, 0.3333, 0.2254], ["N", 0.6667, 0.6667, 0.2254], ["N", 0.8333, 1.0, 0.2254], ["N", 0.6667, 0.1667, 0.2254], ["N", 0.8333, 0.5, 0.2254], ["N", 0.0, 0.8333, 0.2254], ["N", 1.0, 0.3333, 0.2254], ["H", 0.3333, 1.0, 0.2462], ["H", 0.1667, 0.1667, 0.2462], ["H", 0.3333, 0.5, 0.2462], ["H", 0.5, 0.8333, 0.2462], ["H", 0.6667, 0.6667, 0.2462], ["H", 0.6667, 0.1667, 0.2462], ["H", 0.8333, 0.5, 0.2462], ["H", 0.0, 0.8333, 0.2462], ["H", 1.0, 0.3333, 0.2462], ["Zn", 0.3533, 0.022, 0.9468], ["Mg", 0.3967, 0.8291, 0.8869], ["O", 0.3869, 0.9782, 0.6671], ["O", 0.0215, 0.6057, 0.7207], ["O", 0.8406, 0.6787, 0.9603], ["O", 0.7225, 0.7319, 0.8746], ["O", 0.4727, 0.4956, 0.8514], ["Zn", 0.0067, 0.8457, 0.9438], ["Zn", 0.9987, 0.8507, 0.6326], ["O", 0.0426, 0.3887, 0.9061], ["Zn", 0.4992, 0.8391, 0.6271], ["Zn", 0.1801, 0.5437, 0.8813], ["O", 0.5134, 0.5143, 0.6126], ["O", 0.5126, 0.2255, 0.8507], ["Mg", 0.3082, 0.9986, 0.6338], ["O", 0.989, 0.8232, 0.7025], ["Zn", 0.7001, 0.8002, 0.8397], ["Mg", 0.3665, 0.8109, 0.6844], ["O", 0.2049, 0.0978, 0.8469], ["O", 0.6954, 0.1429, 0.815], ["O", 0.7765, 0.587, 0.7573], ["O", 0.9875, 0.1631, 0.651], ["Zn", 0.886, 0.9046, 0.8852], ["O", 0.0106, 0.227, 0.8071], ["Zn", 0.3337, 0.5009, 0.6274], ["O", 0.3736, 0.9843, 0.8051], ["Zn", 0.9221, 0.6935, 0.7328], ["Zn", 0.1626, 0.5101, 0.6895], ["O", 0.9229, 0.6066, 0.8713], ["Zn", 0.3064, 0.2982, 0.6756], ["O", 0.701, 0.9836, 0.7731], ["O", 0.0251, 0.8767, 0.9044], ["O", 0.8236, 0.8246, 0.6509], ["Zn", 0.1628, 0.6638, 0.628], ["Zn", 0.6878, 0.9726, 0.9003], ["O", 0.6662, 0.3319, 0.6119], ["Zn", 0.2131, 0.8122, 0.7904], ["O", 0.5569, 0.7159, 0.75], ["O", 0.5893, 0.2405, 0.767], ["Zn", 0.6497, 0.4643, 0.6842], ["Zn", 0.8941, 0.4164, 0.8885], ["Zn", 0.462, 0.1844, 0.7959], ["O", 0.9889, 0.3462, 0.696], ["O", 0.1701, 0.6696, 0.6667], ["O", 0.1738, 0.3327, 0.6108], ["Zn", 0.4984, 0.8219, 0.9494], ["Zn", 0.6519, 0.9894, 0.6819], ["O", 0.8593, 0.9912, 0.8493], ["Zn", 0.8304, 0.5038, 0.9471], ["O", 0.2108, 0.1931, 0.9091], ["O", 0.5267, 0.8058, 0.664], ["O", 0.4881, 0.9987, 0.6116], ["Zn", 0.2027, 0.0482, 0.8877], ["O", 0.178, 0.8512, 0.96], ["O", 0.6967, 0.1675, 0.666], ["Zn", 0.9703, 0.1626, 0.6908], ["Zn", 0.0498, 0.5067, 0.7471], ["O", 0.0337, 0.7311, 0.8039], ["O", 0.8259, 0.1786, 0.96], ["O", 0.1543, 0.0106, 0.6551], ["Zn", 0.6203, 0.7812, 0.7865], ["Zn", 0.6536, 0.1793, 0.9462], ["O", 0.6407, 0.3128, 0.7069], ["O", 0.8016, 0.984, 0.7038], ["O", 0.3173, 0.5315, 0.7976], ["Zn", 0.8165, 0.8235, 0.6901], ["O", 0.2911, 0.7808, 0.759], ["O", 0.4787, 0.3145, 0.6649], ["O", 0.1583, 0.8276, 0.6126], ["O", 0.1406, 0.316, 0.9632], ["Zn", 0.3749, 0.9419, 0.7365], ["Zn", 0.6106, 0.581, 0.7386], ["O", 0.531, 0.8099, 0.9125], ["Zn", 0.5443, 0.9661, 0.8031], ["O", 0.2892, 0.9349, 0.8764], ["O", 0.5069, 0.4913, 0.9644], ["Zn", 0.8349, 0.4976, 0.6286], ["Mg", 0.0189, 0.345, 0.8398], ["Zn", 0.011, 0.6681, 0.6835], ["O", 0.5849, 0.5335, 0.9133], ["Zn", 0.85, 0.6768, 0.7945], ["O", 0.6643, 0.8414, 0.6097], ["Zn", 0.4946, 0.2536, 0.7359], ["O", 0.4987, 0.161, 0.9219], ["O", 0.5065, 0.9973, 0.9634], ["Mg", 0.5129, 0.3502, 0.9394], ["Zn", 0.3801, 0.61, 0.8333], ["Zn", 0.011, 0.3537, 0.9448], ["O", 0.4305, 0.3955, 0.7426], ["O", 0.3303, 0.1681, 0.6115], ["O", 0.6651, 0.3423, 0.9642], ["Zn", 0.1434, 0.1496, 0.6308], ["Zn", 0.8353, 0.17, 0.7868], ["Zn", 0.8158, 0.3381, 0.6895], ["Zn", 0.6583, 0.9258, 0.7359], ["O", 0.007, 0.006, 0.9622], ["O", 0.8403, 0.6608, 0.6109], ["Zn", 0.1255, 0.4011, 0.7881], ["Zn", 0.7502, 0.5766, 0.8907], ["O", 0.9316, 0.382, 0.775], ["O", 0.3311, 0.6654, 0.6115], ["Zn", 0.7, 0.2967, 0.8358], ["Zn", 0.3392, 0.033, 0.8414], ["Zn", 0.3913, 0.4301, 0.7802], ["Zn", 0.3548, 0.6522, 0.747], ["O", 0.1153, 0.5439, 0.8422], ["Zn", 0.642, 0.6543, 0.9453], ["O", 0.3157, 0.4712, 0.6658], ["Zn", 0.9933, 0.308, 0.628], ["O", 0.163, 0.1947, 0.702], ["O", 0.5418, 0.807, 0.8209], ["O", 0.82, 0.1575, 0.6098], ["O", 0.6444, 0.6266, 0.6984], ["O", 0.765, 0.4267, 0.9121], ["O", 0.1388, 0.2934, 0.8587], ["O", 0.9986, 0.4831, 0.6133], ["O", 0.4281, 0.3287, 0.8064], ["O", 0.3365, 0.0754, 0.7206], ["O", 0.843, 0.2887, 0.8585], ["O", 0.7664, 0.471, 0.8149], ["Mg", 0.7649, 0.4049, 0.7758], ["Zn", 0.1738, 0.0094, 0.6953], ["Zn", 0.7458, 0.0841, 0.8495], ["Zn", 0.0929, 0.76, 0.8866], ["O", 0.3428, 0.1799, 0.9632], ["O", 0.835, 0.512, 0.6676], ["Zn", 0.5119, 0.6132, 0.8864], ["Zn", 0.5074, 0.1472, 0.6847], ["O", 0.6821, 0.8369, 0.9623], ["Zn", 0.1778, 0.6728, 0.9447], ["O", 0.8789, 0.0516, 0.9087], ["Zn", 0.5267, 0.1499, 0.8846], ["Zn", 0.6589, 0.1577, 0.628], ["Zn", 0.4789, 0.6335, 0.6855], ["Zn", 0.8404, 0.9965, 0.6303], ["Zn", 0.0477, 0.1161, 0.835], ["O", 0.5845, 0.0132, 0.8745], ["Zn", 0.8458, 0.0151, 0.9479], ["Zn", 0.6857, 0.6877, 0.6266], ["O", 0.3731, 0.655, 0.8707], ["Zn", 0.1811, 0.1825, 0.9472], ["O", 0.2037, 0.7002, 0.9067], ["Zn", 0.4969, 0.3328, 0.6261], ["O", 0.52, 0.9429, 0.7141], ["O", 0.6952, 0.6835, 0.8081], ["O", 0.9958, 0.9965, 0.6081], ["Mg", 0.5965, 0.487, 0.8248], ["Zn", 0.2404, 0.336, 0.7287], ["O", 0.1916, 0.4482, 0.7492], ["Zn", 0.9759, 0.5929, 0.8337], ["O", 0.0037, 0.5145, 0.9619], ["Zn", 0.0694, 0.2318, 0.8952], ["Zn", 0.3259, 0.307, 0.8481], ["O", 0.3297, 0.676, 0.964], ["O", 0.3348, 0.6437, 0.707]]}, "definitions": "The barrier for holes is the channel's valence edge less the insulator's, and that for electrons is the insulator's conduction edge less the channel's. By our own rule, the glass's valence edge passes over one filled level for every 20 anions, which in oxides usually puts it 0.2 to 0.7 eV under the highest, and with nitrogen can put it further. Its conduction edge passes over up to as many empty levels that are spread over fewer than ten atoms.", "run_times": ["r²SCAN and HSE06 on the channel's crystal (4 atoms): 11 s on 16 vCPUs (Intel Xeon).", "melt, quench and vibrations of the glass with PET-MAD, 6 runs (140 atoms): 2,231 to 3,985 s each on 4 vCPUs (AMD EPYC).", "r²SCAN relaxation of the glass in the DFT code, 6 runs (140 atoms): 378 to 1,699 s each on 16 vCPUs (Intel Xeon).", "levels of the glass in the DFT code, once with HSE06 and twice with dielectric-dependent PBE0, 6 runs (140 atoms): 658 to 1,449 s each on 16 vCPUs (Intel Xeon).", "melt and quench of the insulator on the channel with PET-MAD, 10 runs (323 atoms): 1,175 to 2,957 s each on 16 vCPUs (AMD EPYC, Intel Xeon).", "r²SCAN relaxation of the stack in the DFT code, 10 runs (413 atoms): 501 to 1,701 s each on 16 vCPUs (Intel Xeon)."]}